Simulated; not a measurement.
{"formula": "NdVO4", "space_group": "I4_1/amd", "property": "the optical frequencies, with the atoms that move in each", "method": {"name": "lattice dynamics at Γ, starting from the crystal as relaxed in r²SCAN+D3", "program": "our DFT code", "run_in": "r²SCAN+D3", "as_run": ["Our DFT code calculated the vibrations at Γ by perturbation theory in r²SCAN+D3, for the relaxed crystal."], "in_general": "The harmonic frequencies at the zone centre of the primitive cell are calculated in the ground state's own method and magnetic order, for a metal or an insulator. They leave out the longitudinal shift, anharmonicity and the rest of the zone, so they can't show that a crystal is stable. Against 15 or more crystals' measurements, r²SCAN's and HSE06's highest frequency was typically 2 or 3% off, more if soft. Our DFT code gives the force constants, or VASP the forces on displaced atoms, from which our own scripts take them. The scripts impose the crystal's symmetry and the acoustic sum rule, and find the modes.", "caveats": ["Our PAW files hold the 4f electrons of Nd in the core, as those of a trivalent ion, so its 4f moments and levels are left out unless a method treats that shell by name."]}, "notes": ["Our DFT code calculated the vibrations at Γ by perturbation theory in r²SCAN+D3, for the relaxed crystal."], "structure": {"origin_choice": 2, "cell": {"a": 7.339, "c": 6.427}, "sites": [["Nd", "4a", 0, 0.75, 0.125], ["V", "4b", 0, 0.25, 0.375], ["O", "16h", 0, 0.0704, 0.2061]], "relaxed_in": "r²SCAN+D3", "starting_structure": "a measured one from the Crystallography Open Database"}, "values": {"lowest_optical_vibration_at_Γ_in_cm⁻¹": 77, "highest_vibration_at_Γ_without_the_longitudinal_shift_in_cm⁻¹": 905}, "notes_on_the_results": {"notes": ["Optical vibrations at Γ in cm⁻¹, each with the element that has the largest share of its kinetic energy: 77 (100% O), 117 (×2, 53% Nd), 130 (86% Nd), 157 (×2, 56% O), 160 (100% O), 171 (×2, 39% O), 230 (45% O), 249 (×2, 62% O), 249 (50% O), 266 (100% O), 272 (×2, 91% O), 306 (×2, 78% O), 337 (100% O), 381 (×2, 89% O), 390 (100% O), 452 (68% O), 457 (100% O), 481 (77% O), 792 (×2, 67% O), 818 (62% O), 823 (66% O), 831 (×2, 69% O), 892 (100% O), 905 (100% O). In a polar crystal these are the transverse frequencies.", "Each element's frequency in cm⁻¹, if one of its atoms moved in every primitive cell, all in step, with the other atoms held, as a root mean square over sites and directions: Nd 150, V 516 and O 496. The root mean square of all the frequencies at Γ, with the three acoustic ones as zero, is 460 cm⁻¹."]}, "run_times": {"this_calculation": ["Our DFT code, r²SCAN+D3 DFPT Γ-point phonons with their ground state (12 atoms, 45 k-points): 82 s on 16 vCPUs (Intel Xeon)."]}}